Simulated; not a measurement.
{"formula": "Cs3Co(NO2)6", "space_group": "Fm-3", "property": "band gap under pressure", "method": {"name": "r²SCAN+U (U = 2.3 eV on Co), from cells of slightly less and more volume with the shape and atoms relaxed, at 0 K", "program": "dft", "known_error": "In our tests of r²SCAN on nine mostly stiff crystals without moments, the gap's dE/d ln V was on average 1.0 eV from the measured one and its dE/dP 7 meV per GPa, though a soft crystal's error per GPa can be many times that."}, "notes": ["The remaining notes are on the crystal's structure and ground state.", "In a compound of low-spin Fe, Co or Ni without moments, the gap in r²SCAN+U can be too wide as well as too narrow."], "values": {"gap_slope_with_pressure_meV_per_GPa": -57.8, "gap_slope_with_log_volume_eV": 1.18, "least_direct_gap_slope_with_log_volume_eV": 1.17, "hydrostatic_bulk_modulus_GPa": 20.4}, "structure": {"cell": {"a": 11.222}, "sites": [["Cs", "4a", 0, 0, 0], ["Cs", "8c", 0.25, 0.25, 0.25], ["Co", "4b", 0.5, 0.5, 0.5], ["N", "24e", 0.3262, 0, 0], ["O", "48h", 0, 0.0953, 0.2712]], "relaxed_in": "r²SCAN+U (U = 2.3 eV on Co)", "starting_structure": "a calculated one from the Materials Cloud three-dimensional crystals database, as copied in the data set Massive Atomic Diversity"}, "ground_state": {"method": "r²SCAN+U", "program": "dft", "energy_above_hull_meV_per_atom": 93, "band_gap_eV": 3.21, "magnetic_order": "none"}, "notes_on_the_results": {"notes": ["With 2% less and more volume (steps of 0.02 in ln V), and the shape and atoms relaxed, the pressure changes by +0.43 and −0.39 GPa, which is a bulk modulus of 20.4 GPa.", "The r²SCAN+U gap changes by −25 meV when squeezed and by +23 meV when stretched, so dE/d ln V is 1.18 eV and dE/dP is −57.8 meV per GPa.", "The gap stays direct, so the least direct gap has nearly the same slope."]}, "run_times": {"this_property": ["r²SCAN+U relaxation in a fixed cell, 3 runs (22 atoms, 5×5×5 k-mesh): from 8 s (2 steps) to 11 s (4 steps) on 16 vCPUs (AMD EPYC), summing to 29 s.", "r²SCAN+U single point with band energies, 3 runs (22 atoms, 5×5×5 k-mesh, bands at 11 k-points): 21 s each on 4 vCPUs (AMD EPYC), summing to 63 s.", "Together these used 12 vCPU-minutes."]}}